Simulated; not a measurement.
{"formula": "Y2Ir2In", "space_group": "C2/c", "property": "Bader charges", "method": {"name": "r²SCAN, with Bader's analysis of the density", "program": "our DFT code", "known_error": "In our tests on over 100 crystals, our DFT code's and VASP's mean charges of an element differed by 0.01 e in the median, and by about 0.3 e at most, in perchlorates, where our DFT code's match a calculation with all the electrons."}, "notes": ["A Bader charge is not an oxidation state: in a salt it's usually smaller, and in an alloy it also counts how the atoms share the space.", "Our own script averages the atoms' charges, and gives any maximum of the density on a bond between two like atoms of a non-metal or metalloid to those atoms.", "Electrons between the atoms, as in an electride, count as an atom's unless the density has a maximum there.", "The values leave out spin–orbit coupling."], "values": {"mean_charges_e": {"Y": 1.7, "Ir": -1.68, "In": -0.05}, "mean_basin_volumes_Å3": {"Y": 15.6, "Ir": 27.4, "In": 22.5}}, "structure": {"cell": {"a": 10.177, "b": 5.476, "c": 8.151, "beta": 107.16}, "sites": [["Y", "8f", 0.145, 0.1587, 0.1469], ["Ir", "8f", 0.1426, 0.3455, 0.5125], ["In", "4e", 0, 0.6523, 0.25]], "relaxed_in": "r²SCAN", "starting_structure": "a calculated one from the Alexandria database"}, "ground_state": {"method": "r²SCAN", "program": "our DFT code", "energy_above_hull_meV_per_atom": 0, "magnetic_order": "none"}, "run_times": {"this_property": ["Our DFT code, r²SCAN single point with Bader charges (10 atoms, 405 k-points): 15 s on 16 vCPUs (AMD EPYC)."]}}